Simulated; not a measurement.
{"formula": "Y2Cu5Zn5", "space_group": "Pmmm", "property": "relaxed structure and formation energy", "method": {"name": "r²SCAN", "program": "dft", "known_error": "On alloys and other crystals with few anions or none in our tests, it missed measured formation enthalpies by 0.05 eV per atom and volumes by 1.5% on average. Its competing phases and elements may have used any of our builds. Put on one zero, their energies agreed within 0.13 meV per atom in nine of ten, but about one magnetic run in fifty ended in another state."}, "notes": ["A learned potential took the relaxation's first steps, and DFT finished it. No distortion of lower symmetry was looked for, except any that an order of spins or orbitals brings, so the crystal may be unstable against one.", "The hull is built from a list of measured and predicted phases of these elements, in the same method. Most of those were relaxed by a learned potential and then loosely by DFT, which in a few left the potential's cell as it was.", "In our tests the cohesive energies of 22 transition metals missed by 0.4 eV per atom on average, and a compound carries its elements' errors in proportion.", "The states at the Fermi level are averaged over about 0.1 eV.", "A label such as Y1 counts that element's sites, in the structure's order.", "The formation energy is relative to hcp Y (ferromagnetic in r²SCAN, unlike the real metal; the moments lower that metal by about 40 meV per Y atom), fcc Cu and hcp Zn."], "structure": {"cell": {"a": 4.055, "b": 5.134, "c": 8.947}, "sites": [["Y", "1a", 0, 0, 0], ["Y", "1g", 0, 0.5, 0.5], ["Cu", "1d", 0.5, 0, 0.5], ["Cu", "4v", 0.5, 0.2488, 0.2516], ["Zn", "1f", 0.5, 0.5, 0], ["Zn", "2q", 0, 0, 0.333], ["Zn", "2r", 0, 0.5, 0.1726]], "relaxed_in": "r²SCAN", "before_relaxation": {"source": "a calculated one from the Alexandria database", "space_group": "Pmmm", "cell": {"a": 4.067, "b": 5.204, "c": 9.136}, "sites": [["Y", "1a", 0, 0, 0], ["Y", "1g", 0, 0.5, 0.5], ["Cu", "1d", 0.5, 0, 0.5], ["Cu", "4v", 0.5, 0.2481, 0.251], ["Zn", "1f", 0.5, 0.5, 0], ["Zn", "2q", 0, 0, 0.3332], ["Zn", "2r", 0, 0.5, 0.174]]}}, "values": {"formation_energy_eV_per_atom": -0.277, "energy_above_hull_meV_per_atom": 42, "cohesive_energy_eV_per_atom": 3.2, "band_gap_eV": 0.0, "states_at_fermi_level_per_eV_per_atom": 0.49, "unenhanced_sommerfeld_coefficient_mJ_per_K2_per_mol_of_atoms": 1.15, "density_g_per_cm3": 7.33, "volume_Å3_per_atom": 15.52, "magnetic_order": "none", "dimensions_of_bonding": 3, "is_polar": false, "nearest_neighbours_Å": {"Cu–Zn": 2.5, "Zn–Zn": 2.55, "Y–Zn": 2.93}, "neighbours": {"Y1": "10 Zn (2 at 2.98, 4 at 3.00 and 4 at 3.27 Å) and 8 Cu at 3.29 Å", "Y2": "6 Zn (2 at 2.93 and 4 at 2.97 Å) and 12 Cu at 3.27 Å", "Cu1": "4 Zn at 2.52 Å, 4 Cu at 2.56 Å and 4 Y at 3.27 Å [icosahedron]", "Cu2": "5 Zn (4 at 2.50 and 1 at 2.59 Å), 3 Cu (1 at 2.55, 1 at 2.56 and 1 at 2.58 Å) and 4 Y (2 at 3.27 and 2 at 3.29 Å) [icosahedron]", "Zn1": "4 Zn at 2.55 Å, 4 Cu at 2.59 Å and 4 Y at 3.27 Å [icosahedron]", "Zn2": "6 Cu (4 at 2.50 and 2 at 2.52 Å), 3 Zn (2 at 2.94 and 1 at 2.99 Å) and 3 Y (2 at 2.97 and 1 at 2.98 Å)", "Zn3": "4 Cu at 2.50 Å, 5 Zn (2 at 2.55, 2 at 2.94 and 1 at 3.09 Å) and 3 Y (1 at 2.93 and 2 at 3.00 Å)"}, "lowest_mixture_of_other_formulas": [{"formula": "YCu3Zn2", "space_group": "Cmmm", "share_of_atoms": 0.5, "formation_energy_eV_per_atom": -0.295, "structure_is_by_analogy": true}, {"formula": "YCu2Zn3", "space_group": "P6/mmm", "share_of_atoms": 0.5, "formation_energy_eV_per_atom": -0.342, "structure_is_by_analogy": true}], "energy_above_that_mixture_meV_per_atom": 42}, "notes_on_the_results": {"notes": ["Another structure of this formula, one built by analogy with a form of La₂Cu₅Zn₅, in space group Pmmm too but with its atoms arranged differently, lies 42 meV per atom below the crystal. That structure has a formation energy of −0.319 eV per atom and 15.4 Å³ per atom, and is listed with 12 atoms in its primitive cell. On its own mesh of k-points, that structure's gap is zero in r²SCAN.", "No lower state came from starting with parallel or opposed spins."]}, "run_times": {"relaxation_and_ground_state": ["The learned potential PET-MAD, first guess at the structure, which DFT may not use (12 atoms): 11 s on 4 vCPUs (Intel Xeon).", "r²SCAN single point, 8 runs (12 atoms): from 10 s (180 k-points, light settings) to 38 s (448 k-points) on 4 vCPUs (Intel Xeon), summing to 3.4 min.", "r²SCAN single point, 4 runs (24 atoms, spin-polarised, light settings): from 18 s (90 k-points) to 40 s (108 k-points) on 16 vCPUs (Intel Xeon), summing to 1.8 min.", "r²SCAN relaxation, 2 runs (12 atoms, 4 steps): 9 s (210 k-points) and 18 s (448 k-points) on 16 vCPUs (Intel Xeon).", "r²SCAN single point with band energies (12 atoms, 252 k-points, bands at 225 k-points): 16 s on 16 vCPUs (Intel Xeon).", "Together these used 54 vCPU-minutes."]}}